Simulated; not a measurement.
{"formula": "K2CrO4", "space_group": "Pnma", "property": "the electronic and static permittivities, Born charges and optical vibrations at Γ", "method": {"name": "the dielectric response, starting from the crystal as relaxed in RPBE", "program": "our DFT code", "run_in": "RPBE", "as_run": ["Our DFT code calculated the response to a field and the vibrations at Γ by perturbation theory in RPBE, for the relaxed crystal."], "by_quantity": ["birefringence: RPBE, of the electrons alone, at long wavelengths; in size", "refractive index: RPBE, of the electrons alone, at long wavelengths"], "in_general": "Perturbation theory gives the electronic permittivity and, except in most magnets, the Born charges. Where it can't take the ground state's functional, another stands in. Harmonic vibrations give the ions' part. Against measurements, r²SCAN's electronic permittivity was typically 5% off (HSE06's 2%), at worst 31% high or 66% low, and the top frequency 3%. Across 120 crystals, r²SCAN's static permittivity was typically 4% off below 20, and 21% above. Our DFT code gives the electrons' response and force constants. A repeat uses VASP. Our own scripts take slopes where runs give only forces or Berry phases, impose symmetry and sum rules, find the modes, and apply Gonze and Lee's formulas."}, "notes": ["Our DFT code calculated the response to a field and the vibrations at Γ by perturbation theory in RPBE, for the relaxed crystal."], "caution": "Some of these results are doubtful; see the notes after them.", "values": {"electronic_permittivity": 2.48, "static_permittivity": null, "refractive_index": 1.575, "birefringence": 0.005, "lowest_optical_vibration_at_Γ_in_cm⁻¹": -17, "highest_vibration_at_Γ_without_the_longitudinal_shift_in_cm⁻¹": 912, "highest_vibration_at_Γ_with_the_longitudinal_shift_in_cm⁻¹": 933}, "structure": {"cell": {"a": 8.048, "b": 6.298, "c": 10.909}, "sites": [["K", "4c", -0.0192, 0.25, 0.1996], ["K", "4c", 0.3217, 0.25, 0.9293], ["Cr", "4c", 0.281, 0.25, 0.5973], ["O", "4c", 0.1652, 0.25, 0.4699], ["O", "4c", 0.4802, 0.25, 0.5598], ["O", "8d", 0.239, 0.0338, 0.6799]], "relaxed_in": "RPBE", "starting_structure": "a measured one from the Crystallography Open Database"}, "notes_on_the_results": {"notes": ["Electronic permittivity ε∞, with the ions held: 2.49 along a, 2.49 along b and 2.47 along c, with a mean of 2.48. Well below the gap and above the vibrations, the mean gives a refractive index of 1.575, and the birefringence is 0.005.", "Born charges in e, as means over directions: K1 +1.31, K2 +1.22, Cr +2.48, O1 −1.27 (principal values −2.43, −0.70 and −0.67), O2 −1.21 (principal values −2.50, −0.60 and −0.53), O3 −1.27 (principal values −2.51, −0.69 and −0.61).", "The static permittivity is too unsure to count as a result. A polar vibration, at 17i cm⁻¹, is too near zero to tell whether the crystal would distort, since for such a vibration a real frequency under 32 cm⁻¹ can't be told from an imaginary one. From the electrons and the real vibrations alone, the static permittivity would be 6.79 along a, 12.5 along b and 13.6 along c, with a mean of 11.0.", "Optical vibrations at Γ, without the longitudinal shift, run from 17i to 912 cm⁻¹, and number 81. Other imaginary ones lie at 10i and 2i cm⁻¹. The lowest one's kinetic energy is 99% O, and the highest one's 67% O and 33% Cr. With the field that a long polar wave brings, the highest frequency in any direction is 933 cm⁻¹.", "By site, the lowest vibration's kinetic energy is 59% O3 and 35% O1."], "on_the_method": {"caveats": ["Other imaginary ones lie at 10i and 2i cm⁻¹.", "The static permittivity is too unsure to count as a result. A polar vibration, at 17i cm⁻¹, is too near zero to tell whether the crystal would distort, since for such a vibration a real frequency under 32 cm⁻¹ can't be told from an imaginary one."]}}, "run_times": {"this_calculation": ["Our DFT code, RPBE DFPT Γ-point phonons, permittivity and Born charges with their ground state (28 atoms, 36 k-points): 23 min on 16 vCPUs (AMD EPYC)."]}}